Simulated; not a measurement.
{"formula": "ZrTiMoRh", "space_group": "P4mm", "property": "plasma frequency and Fermi velocity", "method": {"name": "r²SCAN", "program": "The DFT code and BoltzTraP2 26.3.1", "known_error": "In our tests on 28 metals, its plasma frequencies missed the measured ones by 13% in the median and were mostly too high, most of all in the magnets Fe and FeSn, at 1.7 and 2.6 times the measured."}, "notes": ["BoltzTraP2 interpolated the bands from 264 irreducible k-points. The sums over the Fermi surface are at 300 K, without spin–orbit coupling. The plasma frequency is Drude's, unscreened. All electrons are taken to have one mean free path λ, which isn't calculated. Correlations that make electrons heavier are left out."], "structure": {"cell": {"a": 3.209, "c": 6.461}, "sites": [["Zr", "1a", 0, 0, 0], ["Ti", "1a", 0, 0, 0.496], ["Mo", "1b", 0.5, 0.5, 0.266], ["Rh", "1b", 0.5, 0.5, 0.741]], "relaxed_in": "r²SCAN", "starting_structure": "a calculated one from the Alexandria database"}, "values": {"plasma_frequency_eV": 4.45, "rms_fermi_velocity_1e5_m_per_s": 3.82, "resistivity_times_mean_free_path_1e-16_ohm_m2": 10.9, "lowest_plasma_frequency_eV": 4.16, "highest_plasma_frequency_eV": 4.59, "resistivity_times_mean_free_path_along_best_axis_1e-16_ohm_m2": 10.0, "resistivity_times_mean_free_path_along_worst_axis_1e-16_ohm_m2": 13.4}, "ground_state": {"method": "r²SCAN", "program": "dft", "energy_above_hull_meV_per_atom": 74, "magnetic_order": "none"}, "notes_on_the_results": {"notes": ["The plasma frequency is 4.59 eV in the ab plane and 4.16 along c, with a root mean square of 4.45. On their own k-mesh, these sums have 0.86 states per eV and atom at the Fermi level.", "The resistivity times λ is 10.0 × 10⁻¹⁶ Ω m² in the ab plane and 13.4 along c, with a harmonic mean of 10.9."]}, "run_times": {"this_property": ["r²SCAN single point with band energies, 3 runs (4 atoms, 648 k-points): from 12 s (bands at 108 k-points) to 20 s (bands at 264 k-points) on 4 vCPUs, summing to 47 s.", "BoltzTraP2, band interpolation and Boltzmann transport, 2 runs (4 atoms): 5 s (4 bands, 108 irreducible k-points) and 5 s (5 bands, 264 irreducible k-points) on 4 vCPUs (AMD EPYC).", "Together these used 3.8 vCPU-minutes."]}}